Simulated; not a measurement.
{"formula": "CsTlSnO3", "space_group": "C2/c", "property": "spin–orbit splittings at the band edges", "method": {"name": "r²SCAN with spin–orbit coupling", "program": "dft", "known_error": "In our tests on 11 semiconductors with no atom heavier than tellurium, r²SCAN's split-off energies were typically 5% under the measured ones (in Carrier and Wei, arXiv:cond-mat/0403409), while its gaps are usually too narrow, and its spin splittings have had only one test against measurement (Sakano et al., arXiv:1205.3005)."}, "notes": ["The bands, and so the gap, were made self-consistent with spin–orbit coupling, with no atom moved.", "The crystal has an inversion, which with time reversal keeps every level twofold, so no band's spins are split.", "Coordinates of k are in the reciprocal axes of the conventional cell.", "The remaining notes are on the crystal's structure and ground state.", "The gap in r²SCAN is typically 20 to 30% too narrow, by our tests."], "values": {"r²SCAN_gap_without_the_coupling_eV": 2.42, "r²SCAN_gap_with_the_coupling_eV": 2.37, "valence_top_at": "near k = (0.5, 0.25, −0.5)", "conduction_bottom_at": "zone-boundary point k = (0, 1, 0)", "valence_spin_splitting_meV": 0, "valence_spin_splitting_coefficient_α_eV_Å": 0, "conduction_spin_splitting_meV": 0, "conduction_spin_splitting_coefficient_α_eV_Å": 0}, "structure": {"cell": {"a": 7.118, "b": 13.744, "c": 5.591, "beta": 103.61}, "sites": [["Cs", "4e", 0, 0.1009, 0.25], ["Tl", "4e", 0, 0.7075, 0.25], ["Sn", "4e", 0, 0.449, 0.25], ["O", "4e", 0, 0.3078, 0.25], ["O", "8f", 0.1703, 0.4583, 0.9864]], "relaxed_in": "r²SCAN", "starting_structure": "a calculated one from the Alexandria database"}, "ground_state": {"method": "r²SCAN", "program": "dft", "energy_above_hull_meV_per_atom": 99, "magnetic_order": "none"}, "notes_on_the_results": {"notes": ["Without the coupling, neither edge is a threefold level that lies clear of the other bands, so no split-off energy is given."]}, "run_times": {"this_property": ["r²SCAN+SOC single point with band energies (12 atoms, 45 k-points, with a search for the band edges over many further k-points): 19 s on 16 vCPUs (Intel Xeon)."]}}